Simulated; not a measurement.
{"series": "O K edges: added H atoms in amorphous Ga–Zn oxide (Ga:Zn = 2:1)", "what_changes": "the site", "about": "These values are gathered from the members' own records, and the series may have further members that aren't given here. A pair of members is compared in the methods that have both. The methods disagree on it if two put it in opposite orders, each by more than any stated margin, and it's otherwise too close to tell if one is within that margin. Signs are counted likewise. A percentage is null where the mean size is within the margin. Agreement between methods doesn't show that they're right.", "quantities": [{"quantity": "the edge of a hydroxyl's O at charge +1, in eV", "methods_and_checks": ["Plane-wave PAW DFT in VASP 6.6.1, with the potentials In_d, Ga_d_GW, Zn, O and H, at 450 eV, in a periodic amorphous cell of about 72 metal atoms, made self-consistent at the one k-point (¼, ¼, ¼). Each run begins with a rough one in PBEsol, which in a charged cell gives a BRMIX warning, as it starts from neutral atoms. Every run is a single point at a structure that r²SCAN relaxed in our DFT code, in a cell that a learned potential had quenched. A defect's structure is a minimum from a search about one site. It needn't be the lowest there, nor its charge the stable one. The cell has one defect for about 100 O, and a uniform background cancels any charge. Its O are matched to the perfect film's by the least movement, which also names any vacant site, and a distance from the defect is from the nearest of that site and its H. The O K edge is the absorption of X-rays by one O's 1s electron, in the dipole approximation, as the mean of three polarisations. The cell is made self-consistent, without spin, with a whole 1s electron or half of one taken from that O and from the cell, in the meta-GGA r²SCAN or LAK. With that density held, the empty levels are found at four special k-points. A line's energy is its level, plus the cost in total energy of the whole hole in the same functional, plus one constant for each method, which puts crystalline ZnO's highest peak at 537.6 eV, the median of seven published spectra, which span 1.1 eV. Lines are Gaussians, 1 eV wide at half height, and there are no vibrations or excitations of a second electron. Everything is for 528 to 548 eV. The edge is where the cross-section first reaches 0.25 Mb, the mean energy is weighted by it, and a peak is a maximum that stands out by 3% of the highest. An initial-state shift is the depth of r²SCAN's 1s level with no hole, less the mean in the perfect cell. For that, the levels of the half of the atoms that lie furthest from the defect are aligned with the perfect cell's. The O is the hydroxyl's, or at a vacancy the one within 4 Å whose level the vacancy changes most, up or down. It's compared with the O at the same site of the perfect film. A film's spectrum would be the mean over all its O. The initial-state shifts aren't corrected for the charged defect's periodic images or background. In, Ga and Zn count as bonded to O within 2.65, 2.35 and 2.5 Å, and to H within 2.45, 2.2 and 2.25, and H to O within 1.3. At three sites in r²SCAN with a whole hole, a 3×3×3 mesh in place of the four k-points changed the cross-section by 1% on average, and moved the edge and peaks by at most 0.1 eV, though a faint peak can come or go. No larger cell was tried, and no second code has repeated a spectrum. Six measured peaks of crystalline β-Ga₂O₃, In₂O₃ and Mg(OH)₂ were compared with our nearest ones. On the scale that we had fixed beforehand, from the highest peaks of ZnO and MgO, r²SCAN's with a whole hole were 1.0 eV off on average, or 30% of the peaks' spacing, which misses our bar of 15%. That matched different peaks of MgO, so after seeing the spectra we set the scale here on ZnO alone. On it the miss is 0.5 eV (15%) with a whole hole in either functional, which is no fresh test. Half a hole does as well on the oxides, but gives no separate first peak in the hydroxide. The heights weren't checked, and we found no measured spectrum of a film like these or of a defect."], "members": [{"member": "cell 1, site 101, O 119 (GaZn)", "r²SCAN, whole hole": 533.96, "r²SCAN, half a hole": 534.1, "LAK, whole hole": 533.95}, {"member": "cell 1, site 114, O 108 (GaZn)", "r²SCAN, whole hole": 533.38, "r²SCAN, half a hole": 533.62, "LAK, whole hole": 533.32}, {"member": "cell 1, site 127, O 125 (GaZn2)", "r²SCAN, whole hole": 534.38, "r²SCAN, half a hole": 534.53, "LAK, whole hole": 534.44}, {"member": "cell 1, site 96, O 120 (Ga2)", "note": "Its form leaves a lasting rearrangement of the film.", "r²SCAN, whole hole": 534.12, "r²SCAN, half a hole": 534.24, "LAK, whole hole": 534.1}, {"member": "cell 2, site 126, O 101 (Zn3)", "r²SCAN, whole hole": 533.64, "r²SCAN, half a hole": 533.54, "LAK, whole hole": 533.53}, {"member": "cell 2, site 149, O 140 (Ga2)", "r²SCAN, whole hole": 533.79, "r²SCAN, half a hole": 533.99, "LAK, whole hole": 533.84}, {"member": "cell 2, site 156, O 138 (GaZn2)", "r²SCAN, whole hole": 534.22, "r²SCAN, half a hole": 534.35, "LAK, whole hole": 534.27}, {"member": "cell 2, site 87, O 87 (Ga2)", "note": "Its form leaves a lasting rearrangement of the film.", "r²SCAN, whole hole": 533.96, "r²SCAN, half a hole": 534.2, "LAK, whole hole": 533.92}, {"member": "cell 3, site 101, O 79 (Ga2)", "note": "Its form leaves a lasting rearrangement of the film.", "r²SCAN, whole hole": 534.24, "r²SCAN, half a hole": 534.36, "LAK, whole hole": 534.3}, {"member": "cell 3, site 103, O 88 (Ga2)", "r²SCAN, half a hole": 534.48, "LAK, whole hole": 534.23}, {"member": "cell 3, site 167, O 155 (GaZn)", "note": "Its form leaves a lasting rearrangement of the film.", "r²SCAN, whole hole": 533.44, "r²SCAN, half a hole": 533.63, "LAK, whole hole": 533.35}, {"member": "cell 3, site 93, O 105 (GaZn2)", "r²SCAN, whole hole": 534.39, "r²SCAN, half a hole": 534.58, "LAK, whole hole": 534.43}, {"member": "cell 4, site 103, O 135 (Ga2)", "r²SCAN, half a hole": 534.19, "LAK, whole hole": 534.03}, {"member": "cell 4, site 104, O 104 (Ga2)", "r²SCAN, whole hole": 534.36, "r²SCAN, half a hole": 534.61, "LAK, whole hole": 534.42}, {"member": "cell 4, site 160, O 149 (Ga2)", "r²SCAN, whole hole": 533.86, "r²SCAN, half a hole": 534.05, "LAK, whole hole": 533.94}, {"member": "cell 4, site 161, O 95 (Zn2)", "note": "Its form leaves a lasting rearrangement of the film.", "r²SCAN, whole hole": 533.21, "r²SCAN, half a hole": 533.42, "LAK, whole hole": 533.2}, {"member": "cell 5, site 118, O 75 (GaZn)", "note": "Its form leaves a lasting rearrangement of the film.", "r²SCAN, whole hole": 533.85, "r²SCAN, half a hole": 534.1, "LAK, whole hole": 533.9}, {"member": "cell 5, site 133, O 80 (GaZn2)", "note": "Its form lies over another that a wider search found at its site.", "r²SCAN, whole hole": 533.84, "r²SCAN, half a hole": 534.26, "LAK, whole hole": 533.49}, {"member": "cell 5, site 164, O 125 (Ga2)", "note": "Its form leaves a lasting rearrangement of the film.", "r²SCAN, whole hole": 534.69, "r²SCAN, half a hole": 534.89, "LAK, whole hole": 534.72}, {"member": "cell 6, site 108, O 108 (GaZn)", "r²SCAN, whole hole": 533.86, "r²SCAN, half a hole": 533.87, "LAK, whole hole": 533.83}, {"member": "cell 6, site 112, O 166 (GaZn)", "note": "Its form leaves a lasting rearrangement of the film.", "r²SCAN, whole hole": 533.5, "r²SCAN, half a hole": 533.68, "LAK, whole hole": 533.49}, {"member": "cell 6, site 79, O 121 (GaZn2)", "r²SCAN, whole hole": 534.52, "r²SCAN, half a hole": 534.67, "LAK, whole hole": 534.46}, {"member": "cell 6, site 94, O 124 (Ga2)", "r²SCAN, whole hole": 534.21, "r²SCAN, half a hole": 534.31, "LAK, whole hole": 534.24}, {"member": "cell 7, site 112, O 167 (GaZn2)", "r²SCAN, whole hole": 534.25, "r²SCAN, half a hole": 534.56, "LAK, whole hole": 534.16}, {"member": "cell 7, site 136, O 124 (GaZn2)", "r²SCAN, whole hole": 533.84, "r²SCAN, half a hole": 534.33, "LAK, whole hole": 533.95}, {"member": "cell 7, site 140, O 105 (Ga2)", "note": "Its form leaves a lasting rearrangement of the film.", "r²SCAN, whole hole": 533.68, "r²SCAN, half a hole": 533.89, "LAK, whole hole": 533.71}, {"member": "cell 7, site 88, O 95 (GaZn)", "note": "Its form leaves a lasting rearrangement of the film.", "r²SCAN, whole hole": 533.93, "r²SCAN, half a hole": 534.16}, {"member": "cell 8, site 138, O 149 (GaZn)", "note": "Its form leaves a lasting rearrangement of the film.", "r²SCAN, whole hole": 533.89, "r²SCAN, half a hole": 534.14, "LAK, whole hole": 533.86}, {"member": "cell 8, site 148, O 124 (GaZn)", "note": "Its form leaves a lasting rearrangement of the film.", "r²SCAN, whole hole": 534.3, "r²SCAN, half a hole": 534.46, "LAK, whole hole": 534.25}, {"member": "cell 8, site 160, O 101 (Ga2)", "r²SCAN, whole hole": 533.38, "r²SCAN, half a hole": 533.55, "LAK, whole hole": 533.43}, {"member": "cell 8, site 77, O 93 (GaZn)", "note": "Its form leaves a lasting rearrangement of the film.", "r²SCAN, whole hole": 534.08, "r²SCAN, half a hole": 534.3, "LAK, whole hole": 534.07}]}, {"quantity": "the mean energy of a hydroxyl's O at charge +1, in eV", "methods_and_checks": ["Plane-wave PAW DFT in VASP 6.6.1, with the potentials In_d, Ga_d_GW, Zn, O and H, at 450 eV, in a periodic amorphous cell of about 72 metal atoms, made self-consistent at the one k-point (¼, ¼, ¼). Each run begins with a rough one in PBEsol, which in a charged cell gives a BRMIX warning, as it starts from neutral atoms. Every run is a single point at a structure that r²SCAN relaxed in our DFT code, in a cell that a learned potential had quenched. A defect's structure is a minimum from a search about one site. It needn't be the lowest there, nor its charge the stable one. The cell has one defect for about 100 O, and a uniform background cancels any charge. Its O are matched to the perfect film's by the least movement, which also names any vacant site, and a distance from the defect is from the nearest of that site and its H. The O K edge is the absorption of X-rays by one O's 1s electron, in the dipole approximation, as the mean of three polarisations. The cell is made self-consistent, without spin, with a whole 1s electron or half of one taken from that O and from the cell, in the meta-GGA r²SCAN or LAK. With that density held, the empty levels are found at four special k-points. A line's energy is its level, plus the cost in total energy of the whole hole in the same functional, plus one constant for each method, which puts crystalline ZnO's highest peak at 537.6 eV, the median of seven published spectra, which span 1.1 eV. Lines are Gaussians, 1 eV wide at half height, and there are no vibrations or excitations of a second electron. Everything is for 528 to 548 eV. The edge is where the cross-section first reaches 0.25 Mb, the mean energy is weighted by it, and a peak is a maximum that stands out by 3% of the highest. An initial-state shift is the depth of r²SCAN's 1s level with no hole, less the mean in the perfect cell. For that, the levels of the half of the atoms that lie furthest from the defect are aligned with the perfect cell's. The O is the hydroxyl's, or at a vacancy the one within 4 Å whose level the vacancy changes most, up or down. It's compared with the O at the same site of the perfect film. A film's spectrum would be the mean over all its O. The initial-state shifts aren't corrected for the charged defect's periodic images or background. In, Ga and Zn count as bonded to O within 2.65, 2.35 and 2.5 Å, and to H within 2.45, 2.2 and 2.25, and H to O within 1.3. At three sites in r²SCAN with a whole hole, a 3×3×3 mesh in place of the four k-points changed the cross-section by 1% on average, and moved the edge and peaks by at most 0.1 eV, though a faint peak can come or go. No larger cell was tried, and no second code has repeated a spectrum. Six measured peaks of crystalline β-Ga₂O₃, In₂O₃ and Mg(OH)₂ were compared with our nearest ones. On the scale that we had fixed beforehand, from the highest peaks of ZnO and MgO, r²SCAN's with a whole hole were 1.0 eV off on average, or 30% of the peaks' spacing, which misses our bar of 15%. That matched different peaks of MgO, so after seeing the spectra we set the scale here on ZnO alone. On it the miss is 0.5 eV (15%) with a whole hole in either functional, which is no fresh test. Half a hole does as well on the oxides, but gives no separate first peak in the hydroxide. The heights weren't checked, and we found no measured spectrum of a film like these or of a defect."], "members": [{"member": "cell 1, site 101, O 119 (GaZn)", "r²SCAN, whole hole": 539.88, "r²SCAN, half a hole": 540.68, "LAK, whole hole": 539.86}, {"member": "cell 1, site 114, O 108 (GaZn)", "r²SCAN, whole hole": 539.58, "r²SCAN, half a hole": 540.36, "LAK, whole hole": 539.54}, {"member": "cell 1, site 127, O 125 (GaZn2)", "r²SCAN, whole hole": 539.74, "r²SCAN, half a hole": 540.54, "LAK, whole hole": 539.74}, {"member": "cell 1, site 96, O 120 (Ga2)", "note": "Its form leaves a lasting rearrangement of the film.", "r²SCAN, whole hole": 540.18, "r²SCAN, half a hole": 541.03, "LAK, whole hole": 540.17}, {"member": "cell 2, site 126, O 101 (Zn3)", "r²SCAN, whole hole": 540.02, "r²SCAN, half a hole": 540.74, "LAK, whole hole": 540.0}, {"member": "cell 2, site 149, O 140 (Ga2)", "r²SCAN, whole hole": 539.72, "r²SCAN, half a hole": 540.47, "LAK, whole hole": 539.74}, {"member": "cell 2, site 156, O 138 (GaZn2)", "r²SCAN, whole hole": 539.4, "r²SCAN, half a hole": 540.24, "LAK, whole hole": 539.41}, {"member": "cell 2, site 87, O 87 (Ga2)", "note": "Its form leaves a lasting rearrangement of the film.", "r²SCAN, whole hole": 539.44, "r²SCAN, half a hole": 540.23, "LAK, whole hole": 539.43}, {"member": "cell 3, site 101, O 79 (Ga2)", "note": "Its form leaves a lasting rearrangement of the film.", "r²SCAN, whole hole": 539.6, "r²SCAN, half a hole": 540.42, "LAK, whole hole": 539.62}, {"member": "cell 3, site 103, O 88 (Ga2)", "r²SCAN, whole hole": 539.99, "r²SCAN, half a hole": 540.9, "LAK, whole hole": 539.99}, {"member": "cell 3, site 167, O 155 (GaZn)", "note": "Its form leaves a lasting rearrangement of the film.", "r²SCAN, whole hole": 540.11, "r²SCAN, half a hole": 540.88, "LAK, whole hole": 540.07}, {"member": "cell 3, site 93, O 105 (GaZn2)", "r²SCAN, whole hole": 539.31, "r²SCAN, half a hole": 540.16, "LAK, whole hole": 539.3}, {"member": "cell 4, site 103, O 135 (Ga2)", "r²SCAN, whole hole": 540.04, "r²SCAN, half a hole": 540.87, "LAK, whole hole": 540.04}, {"member": "cell 4, site 104, O 104 (Ga2)", "r²SCAN, whole hole": 539.75, "r²SCAN, half a hole": 540.59, "LAK, whole hole": 539.75}, {"member": "cell 4, site 160, O 149 (Ga2)", "r²SCAN, whole hole": 539.89, "r²SCAN, half a hole": 540.72, "LAK, whole hole": 539.91}, {"member": "cell 4, site 161, O 95 (Zn2)", "note": "Its form leaves a lasting rearrangement of the film.", "r²SCAN, whole hole": 539.73, "r²SCAN, half a hole": 540.44, "LAK, whole hole": 539.68}, {"member": "cell 5, site 118, O 75 (GaZn)", "note": "Its form leaves a lasting rearrangement of the film.", "r²SCAN, whole hole": 539.96, "r²SCAN, half a hole": 540.74, "LAK, whole hole": 539.97}, {"member": "cell 5, site 133, O 80 (GaZn2)", "note": "Its form lies over another that a wider search found at its site.", "r²SCAN, whole hole": 539.45, "r²SCAN, half a hole": 540.24}, {"member": "cell 5, site 164, O 125 (Ga2)", "note": "Its form leaves a lasting rearrangement of the film.", "r²SCAN, whole hole": 539.82, "r²SCAN, half a hole": 540.73, "LAK, whole hole": 539.83}, {"member": "cell 6, site 108, O 108 (GaZn)", "r²SCAN, whole hole": 539.58, "r²SCAN, half a hole": 540.42, "LAK, whole hole": 539.55}, {"member": "cell 6, site 112, O 166 (GaZn)", "note": "Its form leaves a lasting rearrangement of the film.", "r²SCAN, whole hole": 539.42, "r²SCAN, half a hole": 540.06, "LAK, whole hole": 539.37}, {"member": "cell 6, site 79, O 121 (GaZn2)", "r²SCAN, whole hole": 539.22, "r²SCAN, half a hole": 540.06, "LAK, whole hole": 539.16}, {"member": "cell 6, site 94, O 124 (Ga2)", "r²SCAN, whole hole": 539.77, "r²SCAN, half a hole": 540.55, "LAK, whole hole": 539.78}, {"member": "cell 7, site 112, O 167 (GaZn2)", "r²SCAN, whole hole": 539.28, "r²SCAN, half a hole": 540.18, "LAK, whole hole": 539.22}, {"member": "cell 7, site 136, O 124 (GaZn2)", "r²SCAN, whole hole": 539.73, "r²SCAN, half a hole": 540.57, "LAK, whole hole": 539.77}, {"member": "cell 7, site 140, O 105 (Ga2)", "note": "Its form leaves a lasting rearrangement of the film.", "r²SCAN, whole hole": 539.33, "LAK, whole hole": 539.31}, {"member": "cell 7, site 88, O 95 (GaZn)", "note": "Its form leaves a lasting rearrangement of the film.", "r²SCAN, whole hole": 539.44, "r²SCAN, half a hole": 540.32, "LAK, whole hole": 539.35}, {"member": "cell 8, site 138, O 149 (GaZn)", "note": "Its form leaves a lasting rearrangement of the film.", "r²SCAN, whole hole": 539.69, "r²SCAN, half a hole": 540.55, "LAK, whole hole": 539.63}, {"member": "cell 8, site 148, O 124 (GaZn)", "note": "Its form leaves a lasting rearrangement of the film.", "r²SCAN, whole hole": 539.97, "r²SCAN, half a hole": 540.82, "LAK, whole hole": 539.92}, {"member": "cell 8, site 160, O 101 (Ga2)", "r²SCAN, whole hole": 539.73, "r²SCAN, half a hole": 540.52, "LAK, whole hole": 539.75}, {"member": "cell 8, site 77, O 93 (GaZn)", "note": "Its form leaves a lasting rearrangement of the film.", "r²SCAN, whole hole": 539.58, "r²SCAN, half a hole": 540.43, "LAK, whole hole": 539.56}]}, {"quantity": "the change from the perfect film in the edge of a hydroxyl's O at charge +1, in eV", "methods_and_checks": ["Plane-wave PAW DFT in VASP 6.6.1, with the potentials In_d, Ga_d_GW, Zn, O and H, at 450 eV, in a periodic amorphous cell of about 72 metal atoms, made self-consistent at the one k-point (¼, ¼, ¼). Each run begins with a rough one in PBEsol, which in a charged cell gives a BRMIX warning, as it starts from neutral atoms. Every run is a single point at a structure that r²SCAN relaxed in our DFT code, in a cell that a learned potential had quenched. A defect's structure is a minimum from a search about one site. It needn't be the lowest there, nor its charge the stable one. The cell has one defect for about 100 O, and a uniform background cancels any charge. Its O are matched to the perfect film's by the least movement, which also names any vacant site, and a distance from the defect is from the nearest of that site and its H. The O K edge is the absorption of X-rays by one O's 1s electron, in the dipole approximation, as the mean of three polarisations. The cell is made self-consistent, without spin, with a whole 1s electron or half of one taken from that O and from the cell, in the meta-GGA r²SCAN or LAK. With that density held, the empty levels are found at four special k-points. A line's energy is its level, plus the cost in total energy of the whole hole in the same functional, plus one constant for each method, which puts crystalline ZnO's highest peak at 537.6 eV, the median of seven published spectra, which span 1.1 eV. Lines are Gaussians, 1 eV wide at half height, and there are no vibrations or excitations of a second electron. Everything is for 528 to 548 eV. The edge is where the cross-section first reaches 0.25 Mb, the mean energy is weighted by it, and a peak is a maximum that stands out by 3% of the highest. An initial-state shift is the depth of r²SCAN's 1s level with no hole, less the mean in the perfect cell. For that, the levels of the half of the atoms that lie furthest from the defect are aligned with the perfect cell's. The O is the hydroxyl's, or at a vacancy the one within 4 Å whose level the vacancy changes most, up or down. It's compared with the O at the same site of the perfect film. A film's spectrum would be the mean over all its O. The initial-state shifts aren't corrected for the charged defect's periodic images or background. In, Ga and Zn count as bonded to O within 2.65, 2.35 and 2.5 Å, and to H within 2.45, 2.2 and 2.25, and H to O within 1.3. At three sites in r²SCAN with a whole hole, a 3×3×3 mesh in place of the four k-points changed the cross-section by 1% on average, and moved the edge and peaks by at most 0.1 eV, though a faint peak can come or go. No larger cell was tried, and no second code has repeated a spectrum. Six measured peaks of crystalline β-Ga₂O₃, In₂O₃ and Mg(OH)₂ were compared with our nearest ones. On the scale that we had fixed beforehand, from the highest peaks of ZnO and MgO, r²SCAN's with a whole hole were 1.0 eV off on average, or 30% of the peaks' spacing, which misses our bar of 15%. That matched different peaks of MgO, so after seeing the spectra we set the scale here on ZnO alone. On it the miss is 0.5 eV (15%) with a whole hole in either functional, which is no fresh test. Half a hole does as well on the oxides, but gives no separate first peak in the hydroxide. The heights weren't checked, and we found no measured spectrum of a film like these or of a defect."], "members": [{"member": "cell 1, site 101, O 119 (GaZn)", "r²SCAN, whole hole": 1.52, "r²SCAN, half a hole": 1.68, "LAK, whole hole": 1.65}, {"member": "cell 1, site 114, O 108 (GaZn)", "r²SCAN, whole hole": 1.02, "r²SCAN, half a hole": 1.06, "LAK, whole hole": 1.04}, {"member": "cell 1, site 127, O 125 (GaZn2)", "r²SCAN, whole hole": 2.47, "r²SCAN, half a hole": 2.52, "LAK, whole hole": 2.58}, {"member": "cell 1, site 96, O 120 (Ga2)", "note": "Its form leaves a lasting rearrangement of the film.", "r²SCAN, whole hole": 1.6, "r²SCAN, half a hole": 1.65, "LAK, whole hole": 1.75}, {"member": "cell 2, site 126, O 101 (Zn3)", "r²SCAN, whole hole": 2.1, "r²SCAN, half a hole": 2.06, "LAK, whole hole": 2.27}, {"member": "cell 2, site 149, O 140 (Ga2)", "r²SCAN, whole hole": 1.25, "r²SCAN, half a hole": 1.31, "LAK, whole hole": 1.36}, {"member": "cell 2, site 156, O 138 (GaZn2)", "r²SCAN, whole hole": 2.11, "r²SCAN, half a hole": 2.13, "LAK, whole hole": 2.21}, {"member": "cell 2, site 87, O 87 (Ga2)", "note": "Its form leaves a lasting rearrangement of the film.", "r²SCAN, whole hole": 1.96, "r²SCAN, half a hole": 2.32, "LAK, whole hole": 2.11}, {"member": "cell 3, site 101, O 79 (Ga2)", "note": "Its form leaves a lasting rearrangement of the film.", "r²SCAN, whole hole": 1.76, "r²SCAN, half a hole": 1.85, "LAK, whole hole": 1.87}, {"member": "cell 3, site 103, O 88 (Ga2)", "r²SCAN, whole hole": 1.14, "r²SCAN, half a hole": 1.28, "LAK, whole hole": 1.25}, {"member": "cell 3, site 167, O 155 (GaZn)", "note": "Its form leaves a lasting rearrangement of the film.", "r²SCAN, whole hole": 1.43, "r²SCAN, half a hole": 1.53, "LAK, whole hole": 1.46}, {"member": "cell 3, site 93, O 105 (GaZn2)", "r²SCAN, whole hole": 2.11, "r²SCAN, half a hole": 2.31, "LAK, whole hole": 2.23}, {"member": "cell 4, site 103, O 135 (Ga2)", "r²SCAN, whole hole": 1.79, "r²SCAN, half a hole": 1.85, "LAK, whole hole": 1.89}, {"member": "cell 4, site 104, O 104 (Ga2)", "r²SCAN, whole hole": 1.52, "r²SCAN, half a hole": 1.65, "LAK, whole hole": 1.64}, {"member": "cell 4, site 160, O 149 (Ga2)", "r²SCAN, whole hole": 2.15, "r²SCAN, half a hole": 2.17, "LAK, whole hole": 2.28}, {"member": "cell 4, site 161, O 95 (Zn2)", "note": "Its form leaves a lasting rearrangement of the film.", "r²SCAN, whole hole": 0.8, "r²SCAN, half a hole": 1.13, "LAK, whole hole": 0.92}, {"member": "cell 5, site 118, O 75 (GaZn)", "note": "Its form leaves a lasting rearrangement of the film.", "r²SCAN, whole hole": 1.31, "r²SCAN, half a hole": 1.52, "LAK, whole hole": 1.47}, {"member": "cell 5, site 133, O 80 (GaZn2)", "note": "Its form lies over another that a wider search found at its site.", "r²SCAN, whole hole": 1.66, "LAK, whole hole": 1.44}, {"member": "cell 5, site 164, O 125 (Ga2)", "note": "Its form leaves a lasting rearrangement of the film.", "r²SCAN, whole hole": 1.33, "r²SCAN, half a hole": 1.46, "LAK, whole hole": 1.38}, {"member": "cell 6, site 108, O 108 (GaZn)", "r²SCAN, whole hole": 2.14, "r²SCAN, half a hole": 2.2, "LAK, whole hole": 2.21}, {"member": "cell 6, site 112, O 166 (GaZn)", "note": "Its form leaves a lasting rearrangement of the film.", "r²SCAN, whole hole": 1.3, "r²SCAN, half a hole": 1.56, "LAK, whole hole": 1.36}, {"member": "cell 6, site 79, O 121 (GaZn2)", "r²SCAN, whole hole": 2.3, "r²SCAN, half a hole": 2.44, "LAK, whole hole": 2.36}, {"member": "cell 6, site 94, O 124 (Ga2)", "r²SCAN, whole hole": 2.3, "r²SCAN, half a hole": 2.33, "LAK, whole hole": 2.35}, {"member": "cell 7, site 112, O 167 (GaZn2)", "r²SCAN, whole hole": 1.95, "r²SCAN, half a hole": 2.19, "LAK, whole hole": 2.01}, {"member": "cell 7, site 136, O 124 (GaZn2)", "r²SCAN, whole hole": 1.85, "LAK, whole hole": 1.92}, {"member": "cell 7, site 140, O 105 (Ga2)", "note": "Its form leaves a lasting rearrangement of the film.", "r²SCAN, whole hole": 1.08, "r²SCAN, half a hole": 1.24, "LAK, whole hole": 1.18}, {"member": "cell 7, site 88, O 95 (GaZn)", "note": "Its form leaves a lasting rearrangement of the film.", "r²SCAN, whole hole": 1.18, "r²SCAN, half a hole": 1.33, "LAK, whole hole": 1.22}, {"member": "cell 8, site 138, O 149 (GaZn)", "note": "Its form leaves a lasting rearrangement of the film.", "r²SCAN, whole hole": 1.77, "r²SCAN, half a hole": 2.07, "LAK, whole hole": 1.92}, {"member": "cell 8, site 148, O 124 (GaZn)", "note": "Its form leaves a lasting rearrangement of the film.", "r²SCAN, whole hole": 1.61, "r²SCAN, half a hole": 1.62, "LAK, whole hole": 1.7}, {"member": "cell 8, site 160, O 101 (Ga2)", "r²SCAN, whole hole": 1.1, "r²SCAN, half a hole": 1.19, "LAK, whole hole": 1.28}, {"member": "cell 8, site 77, O 93 (GaZn)", "note": "Its form leaves a lasting rearrangement of the film.", "r²SCAN, whole hole": 1.99, "r²SCAN, half a hole": 2.3, "LAK, whole hole": 2.14}]}, {"quantity": "the change from the perfect film in the mean energy of a hydroxyl's O at charge +1, in eV", "methods_and_checks": ["Plane-wave PAW DFT in VASP 6.6.1, with the potentials In_d, Ga_d_GW, Zn, O and H, at 450 eV, in a periodic amorphous cell of about 72 metal atoms, made self-consistent at the one k-point (¼, ¼, ¼). Each run begins with a rough one in PBEsol, which in a charged cell gives a BRMIX warning, as it starts from neutral atoms. Every run is a single point at a structure that r²SCAN relaxed in our DFT code, in a cell that a learned potential had quenched. A defect's structure is a minimum from a search about one site. It needn't be the lowest there, nor its charge the stable one. The cell has one defect for about 100 O, and a uniform background cancels any charge. Its O are matched to the perfect film's by the least movement, which also names any vacant site, and a distance from the defect is from the nearest of that site and its H. The O K edge is the absorption of X-rays by one O's 1s electron, in the dipole approximation, as the mean of three polarisations. The cell is made self-consistent, without spin, with a whole 1s electron or half of one taken from that O and from the cell, in the meta-GGA r²SCAN or LAK. With that density held, the empty levels are found at four special k-points. A line's energy is its level, plus the cost in total energy of the whole hole in the same functional, plus one constant for each method, which puts crystalline ZnO's highest peak at 537.6 eV, the median of seven published spectra, which span 1.1 eV. Lines are Gaussians, 1 eV wide at half height, and there are no vibrations or excitations of a second electron. Everything is for 528 to 548 eV. The edge is where the cross-section first reaches 0.25 Mb, the mean energy is weighted by it, and a peak is a maximum that stands out by 3% of the highest. An initial-state shift is the depth of r²SCAN's 1s level with no hole, less the mean in the perfect cell. For that, the levels of the half of the atoms that lie furthest from the defect are aligned with the perfect cell's. The O is the hydroxyl's, or at a vacancy the one within 4 Å whose level the vacancy changes most, up or down. It's compared with the O at the same site of the perfect film. A film's spectrum would be the mean over all its O. The initial-state shifts aren't corrected for the charged defect's periodic images or background. In, Ga and Zn count as bonded to O within 2.65, 2.35 and 2.5 Å, and to H within 2.45, 2.2 and 2.25, and H to O within 1.3. At three sites in r²SCAN with a whole hole, a 3×3×3 mesh in place of the four k-points changed the cross-section by 1% on average, and moved the edge and peaks by at most 0.1 eV, though a faint peak can come or go. No larger cell was tried, and no second code has repeated a spectrum. Six measured peaks of crystalline β-Ga₂O₃, In₂O₃ and Mg(OH)₂ were compared with our nearest ones. On the scale that we had fixed beforehand, from the highest peaks of ZnO and MgO, r²SCAN's with a whole hole were 1.0 eV off on average, or 30% of the peaks' spacing, which misses our bar of 15%. That matched different peaks of MgO, so after seeing the spectra we set the scale here on ZnO alone. On it the miss is 0.5 eV (15%) with a whole hole in either functional, which is no fresh test. Half a hole does as well on the oxides, but gives no separate first peak in the hydroxide. The heights weren't checked, and we found no measured spectrum of a film like these or of a defect."], "members": [{"member": "cell 1, site 101, O 119 (GaZn)", "r²SCAN, whole hole": 1.18, "r²SCAN, half a hole": 1.54, "LAK, whole hole": 1.25}, {"member": "cell 1, site 114, O 108 (GaZn)", "r²SCAN, whole hole": 0.37, "r²SCAN, half a hole": 0.7, "LAK, whole hole": 0.39}, {"member": "cell 1, site 127, O 125 (GaZn2)", "r²SCAN, whole hole": 0.92, "r²SCAN, half a hole": 1.32, "LAK, whole hole": 0.96}, {"member": "cell 1, site 96, O 120 (Ga2)", "note": "Its form leaves a lasting rearrangement of the film.", "r²SCAN, whole hole": 1.08, "r²SCAN, half a hole": 1.53, "LAK, whole hole": 1.16}, {"member": "cell 2, site 126, O 101 (Zn3)", "r²SCAN, whole hole": 0.83, "r²SCAN, half a hole": 1.28, "LAK, whole hole": 0.93}, {"member": "cell 2, site 149, O 140 (Ga2)", "r²SCAN, whole hole": 0.98, "r²SCAN, half a hole": 1.28, "LAK, whole hole": 1.05}, {"member": "cell 2, site 156, O 138 (GaZn2)", "r²SCAN, whole hole": 0.83, "r²SCAN, half a hole": 1.2}, {"member": "cell 2, site 87, O 87 (Ga2)", "note": "Its form leaves a lasting rearrangement of the film.", "r²SCAN, whole hole": 0.9, "r²SCAN, half a hole": 1.31, "LAK, whole hole": 0.93}, {"member": "cell 3, site 101, O 79 (Ga2)", "note": "Its form leaves a lasting rearrangement of the film.", "r²SCAN, whole hole": 0.94, "r²SCAN, half a hole": 1.33, "LAK, whole hole": 0.98}, {"member": "cell 3, site 103, O 88 (Ga2)", "r²SCAN, whole hole": 0.91, "r²SCAN, half a hole": 1.24, "LAK, whole hole": 0.95}, {"member": "cell 3, site 167, O 155 (GaZn)", "note": "Its form leaves a lasting rearrangement of the film.", "r²SCAN, whole hole": 1.17, "r²SCAN, half a hole": 1.57, "LAK, whole hole": 1.18}, {"member": "cell 3, site 93, O 105 (GaZn2)", "r²SCAN, whole hole": 0.65, "r²SCAN, half a hole": 1.06, "LAK, whole hole": 0.69}, {"member": "cell 4, site 103, O 135 (Ga2)", "r²SCAN, whole hole": 0.99, "r²SCAN, half a hole": 1.32, "LAK, whole hole": 1.02}, {"member": "cell 4, site 104, O 104 (Ga2)", "r²SCAN, whole hole": 1.22, "r²SCAN, half a hole": 1.54, "LAK, whole hole": 1.27}, {"member": "cell 4, site 160, O 149 (Ga2)", "r²SCAN, whole hole": 1.32, "r²SCAN, half a hole": 1.78, "LAK, whole hole": 1.37}, {"member": "cell 4, site 161, O 95 (Zn2)", "note": "Its form leaves a lasting rearrangement of the film.", "r²SCAN, whole hole": 0.95, "r²SCAN, half a hole": 1.31, "LAK, whole hole": 0.96}, {"member": "cell 5, site 118, O 75 (GaZn)", "note": "Its form leaves a lasting rearrangement of the film.", "r²SCAN, whole hole": 1.1, "r²SCAN, half a hole": 1.54, "LAK, whole hole": 1.12}, {"member": "cell 5, site 133, O 80 (GaZn2)", "note": "Its form lies over another that a wider search found at its site.", "r²SCAN, whole hole": 0.64, "r²SCAN, half a hole": 1.02, "LAK, whole hole": 0.67}, {"member": "cell 5, site 164, O 125 (Ga2)", "note": "Its form leaves a lasting rearrangement of the film.", "r²SCAN, whole hole": 0.75, "r²SCAN, half a hole": 1.04, "LAK, whole hole": 0.75}, {"member": "cell 6, site 108, O 108 (GaZn)", "r²SCAN, whole hole": 0.87, "r²SCAN, half a hole": 1.36, "LAK, whole hole": 0.88}, {"member": "cell 6, site 112, O 166 (GaZn)", "note": "Its form leaves a lasting rearrangement of the film.", "r²SCAN, whole hole": 0.58, "r²SCAN, half a hole": 0.79, "LAK, whole hole": 0.58}, {"member": "cell 6, site 79, O 121 (GaZn2)", "r²SCAN, whole hole": 0.68, "r²SCAN, half a hole": 1.07, "LAK, whole hole": 0.71}, {"member": "cell 6, site 94, O 124 (Ga2)", "r²SCAN, whole hole": 1.33, "r²SCAN, half a hole": 1.8, "LAK, whole hole": 1.38}, {"member": "cell 7, site 112, O 167 (GaZn2)", "r²SCAN, whole hole": 0.55, "r²SCAN, half a hole": 1.07, "LAK, whole hole": 0.56}, {"member": "cell 7, site 136, O 124 (GaZn2)", "r²SCAN, whole hole": 0.59, "r²SCAN, half a hole": 1.03, "LAK, whole hole": 0.66}, {"member": "cell 7, site 140, O 105 (Ga2)", "note": "Its form leaves a lasting rearrangement of the film.", "r²SCAN, whole hole": 0.7, "r²SCAN, half a hole": 1.01, "LAK, whole hole": 0.71}, {"member": "cell 7, site 88, O 95 (GaZn)", "note": "Its form leaves a lasting rearrangement of the film.", "r²SCAN, whole hole": 0.81, "r²SCAN, half a hole": 1.21, "LAK, whole hole": 0.79}, {"member": "cell 8, site 138, O 149 (GaZn)", "note": "Its form leaves a lasting rearrangement of the film.", "r²SCAN, whole hole": 0.76, "r²SCAN, half a hole": 1.24, "LAK, whole hole": 0.79}, {"member": "cell 8, site 148, O 124 (GaZn)", "note": "Its form leaves a lasting rearrangement of the film.", "r²SCAN, whole hole": 1.1, "r²SCAN, half a hole": 1.46, "LAK, whole hole": 1.12}, {"member": "cell 8, site 160, O 101 (Ga2)", "r²SCAN, whole hole": 0.38, "r²SCAN, half a hole": 0.73, "LAK, whole hole": 0.41}, {"member": "cell 8, site 77, O 93 (GaZn)", "note": "Its form leaves a lasting rearrangement of the film.", "r²SCAN, whole hole": 0.77, "r²SCAN, half a hole": 1.22, "LAK, whole hole": 0.82}]}]}